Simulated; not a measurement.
{"material": "amorphous SiO₂/largely crystalline HfO₂ with an oxide layer of 75% Sc and 25% Ga", "family": "dipole layers between amorphous silica and largely crystalline hafnia", "design": {"dopant": "Ga", "codopant": "Sc", "share": 75}, "added_cations_1e14_per_cm2": {"Ga": 1.81, "Sc": 5.44}, "method": "Learned potentials made this structure. NEP89 quenched the two films, and PET-MAD relaxed them, and then, with every mass set to 25 u, melted the middle of the stack at 5000 K, held it at 3200 K for 4.5 ps, cooled it to 1400 K in 9 ps and then to 100 K, and relaxed it. r²SCAN at 500 eV (PAW, Γ point, dipole correction) then relaxed it for up to 12 steps, towards 0.12 eV/Å. Atoms tagged 0 stayed where the potentials put them, and those tagged 2 moved as one body. The undoped stacks' and crystalline oxides' values were calculated beforehand in the DFT code, with the same PAW files. A threshold shift is the vacuum step of a blank, which is the same stack with a layer of HfO₂, less this stack's.", "check_against_measurements": "This method missed its check: for six elements, differences between mean shifts were 0.32 V off, where 0.25 was allowed and predicting no change gives 0.44. That supports a large change's direction, and not its size. The other quantities are unchecked. No measured shift was compared for Ga. Measured with Sc alone, in other stacks: −0.05 V for a whole film of its oxide, with fixed charge taken out (Adachi et al., ECS Transactions 11(4), 157, 2007).", "limits": "There is no silicon channel, gate metal or fixed charge, and the layer was put at the interface by hand. The potentials have no explicit long-range electrostatics. PET-MAD's energies favour large dipoles more than r²SCAN's do, so it probably exaggerates differences between layers. The slab's free faces can set its gap. The melt's height is fixed by an assumed volume for each oxide, which the added thickness mostly repeats.", "note": "This is one small glass. Its step scatters from glass to glass by 0.6 to 1.2 V, depending on the layer, so only the mean of many is a prediction. A state's shares are as the DFT code divides it among the atoms, and another division would give other shares.", "zero_of_the_shifts": "The blank only adds HfO₂ to HfO₂, which should shift nothing, yet its vacuum step lies 0.26 ± 0.05 V from that of the stack with no layer, for an unknown cause. So the zero of these shifts is unsure by about that much, and those from the blank were mostly more negative than the measured ones. This layer's mean shift is negative from the blank and positive from the stack with no layer, so the calculation doesn't show which way it moves a threshold.", "threshold_shift_of_all_cells_V": {"mean": -0.206, "standard_error": 0.065, "cells": 125, "mean_from_the_stack_with_no_layer": 0.062}, "r2SCAN": {"vacuum_step_hafnia_less_silica_eV": -0.999, "slab_gap_eV": 4.344, "highest_filled_state_shares": {"O": 0.95, "Si": 0.0, "Hf": 0.05, "Sc": 0.0, "Ga": 0.0}, "lowest_empty_state_shares": {"O": 0.27, "Si": 0.0, "Hf": 0.16, "Sc": 0.55, "Ga": 0.01}, "threshold_shift_V": -0.691, "largest_force_left_eV_per_angstrom": 0.107, "dopants": {"Ga": {"effective_coordination_number": 4.92, "oxygen_bond_angstrom": 1.937, "share_of_its_oxygens_on_Si": 0.0, "share_of_its_oxygens_on_Hf": 1.0}, "Sc": {"effective_coordination_number": 4.68, "oxygen_bond_angstrom": 2.072, "share_of_its_oxygens_on_Si": 0.5, "share_of_its_oxygens_on_Hf": 0.64}}, "Si_O_Si_bridges": 40, "oxygens_on_one_Si": 15, "O_O_bonds": 0}, "structure_from_the_learned_potentials": {"cell_angstrom": [10.5, 10.5, 29.0], "elements": "O O O O O O O O O Si O O Si Si O Si Si Si O O O O O O O Si O O O O O Si O O O O O O O O O O Si Si Si O Si O O O Si O O O Si Si O O Si Si Si O Si O Si Si O O Si O Si Si O Hf O O O O O O O Hf Hf O O O Hf Hf O Hf O O O Hf Hf O Hf O O O Hf O O O O O O Hf O O O O Hf O O Hf O Hf Hf O O O O Hf O Hf O O O O O Hf O Hf Hf O Hf Hf O Hf O Hf O O Sc O O O Sc O O O O O Sc Sc Ga O O Ga O Sc O Sc", "tags": "10010001001010111010110111011000110111100011001000000010111011111011000022212112122111212112221111111212121121222111112212211211122222122122212211111111111111111111", "positions_angstrom": [[2.379, 2.249, 10.586], [7.977, 2.748, 7.067], [0.426, 9.484, 7.649], [6.928, 0.084, 13.327], [2.584, 2.646, 5.939], [4.185, 0.449, 6.401], [9.515, 9.741, 5.463], [1.684, 6.008, 10.092], [2.039, 4.202, 7.966], [7.746, 1.691, 8.262], [0.847, 10.473, 12.293], [6.371, 1.012, 7.806], [3.252, 1.744, 9.354], [0.568, 9.525, 6.023], [0.185, 1.779, 16.043], [4.493, 4.443, 12.481], [1.318, 6.704, 11.512], [9.56, 9.828, 8.437], [6.365, 9.937, 10.732], [1.297, 8.131, 5.525], [8.398, 6.245, 10.333], [4.383, 2.897, 8.889], [8.597, 4.931, 5.825], [10.384, 7.466, 11.532], [7.648, 2.18, 9.804], [1.222, 0.563, 15.984], [0.085, 3.268, 6.437], [8.715, 5.892, 12.968], [3.964, 5.906, 11.955], [8.351, 9.051, 7.682], [9.152, 0.88, 8.267], [5.559, 10.349, 7.059], [5.597, 1.777, 14.609], [1.228, 5.64, 12.668], [2.138, 6.81, 7.701], [4.054, 0.422, 9.938], [10.01, 9.594, 9.98], [8.619, 0.416, 11.628], [0.543, 3.207, 13.435], [9.245, 4.48, 8.409], [2.243, 1.184, 8.092], [7.773, 6.522, 7.777], [8.841, 6.918, 11.767], [4.067, 7.514, 11.959], [9.147, 3.828, 6.901], [1.614, 5.299, 5.643], [5.08, 4.299, 9.471], [8.038, 7.598, 5.44], [1.598, 0.23, 5.69], [6.657, 4.666, 9.036], [1.607, 3.85, 6.447], [4.051, 5.562, 8.959], [10.165, 6.702, 6.805], [6.602, 9.758, 5.919], [8.667, 2.122, 11.043], [1.216, 6.734, 6.366], [1.884, 7.362, 17.749], [2.397, 7.883, 12.085], [4.994, 9.613, 9.875], [2.69, 1.112, 6.522], [7.144, 1.253, 14.505], [5.101, 7.861, 13.118], [10.25, 0.166, 11.151], [4.407, 8.268, 10.559], [7.361, 9.805, 11.99], [8.066, 5.465, 8.957], [5.172, 3.961, 11.08], [10.257, 1.764, 10.732], [8.619, 6.443, 6.404], [5.19, 9.317, 8.29], [2.451, 5.576, 8.714], [8.099, 9.102, 6.07], [5.495, 3.897, 21.743], [4.026, 7.398, 23.13], [2.73, 2.151, 23.505], [6.701, 5.551, 19.773], [5.172, 9.147, 23.556], [3.767, 2.3, 19.464], [0.667, 9.519, 15.655], [8.025, 3.899, 21.553], [7.738, 0.456, 15.76], [6.612, 5.647, 22.034], [1.361, 2.151, 22.03], [1.357, 2.148, 19.902], [9.244, 5.375, 19.255], [2.732, 6.532, 15.006], [1.362, 9.149, 22.028], [2.45, 3.916, 19.447], [10.423, 2.147, 23.557], [2.568, 0.578, 19.4], [8.035, 8.353, 12.058], [2.731, 9.152, 23.503], [2.729, 5.654, 23.504], [4.025, 0.398, 23.133], [7.871, 3.801, 19.158], [3.96, 4.901, 18.585], [5.403, 1.785, 18.476], [1.89, 0.239, 17.462], [3.149, 3.587, 12.932], [8.846, 3.841, 17.217], [5.709, 9.027, 18.199], [2.776, 7.399, 21.546], [9.558, 8.838, 19.569], [5.17, 5.647, 23.556], [3.43, 9.234, 14.406], [7.98, 5.65, 23.509], [6.628, 2.339, 19.988], [8.903, 1.738, 16.81], [0.245, 3.9, 21.744], [6.979, 9.045, 19.919], [0.246, 7.4, 21.743], [10.424, 9.149, 23.556], [9.276, 7.399, 23.136], [5.042, 5.831, 16.445], [2.235, 0.874, 14.72], [5.096, 3.672, 15.736], [1.712, 9.143, 19.732], [0.385, 8.839, 17.897], [4.024, 3.897, 23.134], [8.026, 0.399, 21.551], [9.61, 10.469, 17.727], [7.982, 2.151, 23.51], [8.027, 7.398, 21.551], [1.78, 4.712, 14.283], [1.75, 5.77, 20.005], [6.613, 2.15, 22.036], [4.388, 1.887, 16.722], [6.87, 0.333, 18.157], [4.391, 10.407, 18.887], [2.775, 0.4, 21.547], [5.497, 0.4, 21.743], [9.278, 0.398, 23.134], [0.247, 0.399, 21.74], [1.361, 5.651, 22.03], [10.198, 5.287, 17.307], [5.172, 2.148, 23.56], [6.613, 9.149, 22.033], [8.426, 0.082, 19.451], [5.499, 7.398, 21.742], [9.275, 3.898, 23.137], [7.981, 9.152, 23.508], [8.317, 7.205, 19.36], [2.773, 3.9, 21.549], [10.423, 5.65, 23.558], [1.662, 9.212, 13.855], [4.416, 7.552, 18.909], [8.104, 2.597, 14.683], [8.407, 3.222, 12.09], [9.203, 4.096, 13.713], [3.163, 4.026, 15.687], [5.374, 4.465, 13.845], [5.127, 9.176, 16.276], [9.661, 7.269, 17.556], [6.324, 3.455, 17.59], [4.256, 0.362, 15.399], [1.802, 2.115, 12.441], [5.482, 6.007, 18.366], [1.428, 4.449, 17.749], [0.05, 5.064, 15.314], [2.654, 7.387, 19.548], [8.906, 2.031, 18.939], [2.954, 5.74, 16.923], [6.897, 7.335, 17.929], [4.508, 7.602, 14.996]]}, "structure_after_r2SCAN": {"cell_angstrom": [10.5, 10.5, 29.0], "elements": "O O O O O O O O O Si O O Si Si O Si Si Si O O O O O O O Si O O O O O Si O O O O O O O O O O Si Si Si O Si O O O Si O O O Si Si O O Si Si Si O Si O Si Si O O Si O Si Si O Hf O O O O O O O Hf Hf O O O Hf Hf O Hf O O O Hf Hf O Hf O O O Hf O O O O O O Hf O O O O Hf O O Hf O Hf Hf O O O O Hf O Hf O O O O O Hf O Hf Hf O Hf Hf O Hf O Hf O O Sc O O O Sc O O O O O Sc Sc Ga O O Ga O Sc O Sc", "tags": "10010001001010111010110111011000110111100011001000000010111011111011000022212112122111212112221111111212121121222111112212211211122222122122212211111111111111111111", "positions_angstrom": [[2.335, 2.204, 10.623], [7.977, 2.748, 7.067], [0.426, 9.484, 7.649], [6.641, 0.222, 13.174], [2.584, 2.646, 5.939], [4.185, 0.449, 6.401], [9.515, 9.741, 5.463], [1.552, 5.998, 9.999], [2.039, 4.202, 7.966], [7.746, 1.691, 8.262], [0.672, 10.353, 12.383], [6.371, 1.012, 7.806], [3.21, 1.75, 9.377], [0.568, 9.525, 6.023], [-0.319, 1.819, 15.697], [4.282, 4.502, 12.412], [1.151, 6.742, 11.366], [9.56, 9.828, 8.437], [6.317, 9.967, 10.627], [1.297, 8.131, 5.525], [8.34, 6.293, 10.309], [4.351, 2.899, 8.909], [8.597, 4.931, 5.825], [10.239, 7.543, 11.508], [7.625, 2.174, 9.788], [0.828, 0.695, 15.697], [0.085, 3.268, 6.437], [8.485, 6.02, 12.949], [3.778, 5.946, 11.84], [8.351, 9.051, 7.682], [9.152, 0.88, 8.267], [5.559, 10.349, 7.059], [5.163, 1.962, 14.294], [0.995, 5.662, 12.492], [2.138, 6.81, 7.701], [4.001, 0.423, 9.927], [9.92, 9.592, 9.991], [8.523, 0.47, 11.643], [0.301, 3.25, 13.34], [9.245, 4.48, 8.409], [2.243, 1.184, 8.092], [7.773, 6.522, 7.777], [8.69, 7.009, 11.737], [3.89, 7.549, 11.851], [9.147, 3.828, 6.901], [1.614, 5.299, 5.643], [5.071, 4.296, 9.471], [8.038, 7.598, 5.44], [1.598, 0.23, 5.69], [6.657, 4.666, 9.036], [1.607, 3.85, 6.447], [4.051, 5.562, 8.959], [10.165, 6.702, 6.805], [6.602, 9.758, 5.919], [8.658, 2.147, 11.012], [1.216, 6.734, 6.366], [1.249, 7.492, 17.518], [2.233, 7.895, 11.904], [4.93, 9.626, 9.841], [2.69, 1.112, 6.522], [6.704, 1.44, 14.303], [4.843, 7.946, 13.06], [10.158, 0.117, 11.206], [4.328, 8.275, 10.48], [7.227, 9.894, 11.934], [8.066, 5.465, 8.957], [5.09, 3.999, 11.088], [10.24, 1.722, 10.778], [8.619, 6.443, 6.404], [5.19, 9.317, 8.29], [2.451, 5.576, 8.714], [8.099, 9.102, 6.07], [4.887, 4.069, 21.507], [3.417, 7.57, 22.894], [2.121, 2.323, 23.269], [6.134, 5.727, 19.564], [4.564, 9.319, 23.32], [3.18, 2.474, 19.183], [0.312, 9.632, 15.42], [7.416, 4.071, 21.317], [7.16, 0.7, 15.643], [6.003, 5.819, 21.798], [0.753, 2.322, 21.794], [0.771, 2.326, 19.666], [8.681, 5.568, 19.018], [2.203, 6.885, 14.776], [0.754, 9.321, 21.792], [1.873, 4.084, 19.215], [9.815, 2.319, 23.321], [1.987, 0.758, 19.167], [7.899, 8.443, 12.045], [2.122, 9.324, 23.267], [2.12, 5.825, 23.268], [3.417, 0.569, 22.897], [7.34, 3.977, 18.926], [3.4, 5.088, 18.382], [4.857, 1.945, 18.272], [1.356, 0.435, 17.247], [2.939, 3.654, 12.871], [8.379, 4.025, 16.971], [5.129, 9.206, 18.031], [2.167, 7.571, 21.31], [8.978, 9.024, 19.347], [4.562, 5.819, 23.32], [3.004, 9.391, 14.205], [7.371, 5.822, 23.274], [6.073, 2.522, 19.755], [8.461, 1.916, 16.577], [-0.363, 4.072, 21.508], [6.404, 9.204, 19.708], [-0.362, 7.572, 21.507], [9.815, 9.321, 23.32], [8.668, 7.571, 22.9], [4.513, 6.076, 16.266], [1.955, 1.207, 14.631], [4.679, 3.86, 15.594], [1.121, 9.311, 19.487], [-0.192, 9.032, 17.664], [3.416, 4.068, 22.898], [7.417, 0.571, 21.315], [9.061, 10.651, 17.507], [7.373, 2.323, 23.275], [7.418, 7.57, 21.316], [1.415, 4.742, 14.122], [1.137, 5.939, 19.766], [6.004, 2.321, 21.8], [4.003, 2.064, 16.462], [6.291, 0.481, 17.978], [3.82, 10.597, 18.69], [2.167, 0.571, 21.311], [4.889, 0.571, 21.508], [8.67, 0.57, 22.898], [-0.362, 0.571, 21.504], [0.752, 5.822, 21.794], [9.689, 5.51, 17.098], [4.564, 2.32, 23.324], [6.005, 9.32, 21.797], [7.853, 0.266, 19.232], [4.891, 7.57, 21.507], [8.667, 4.07, 22.901], [7.372, 9.323, 23.273], [7.746, 7.394, 19.132], [2.164, 4.071, 21.313], [9.814, 5.821, 23.322], [1.335, 8.669, 13.863], [3.783, 7.728, 18.655], [7.703, 2.74, 14.449], [8.381, 3.362, 11.912], [8.92, 4.193, 13.619], [2.751, 4.277, 15.565], [5.13, 4.655, 13.782], [4.671, 9.378, 16.091], [9.071, 7.473, 17.313], [5.82, 3.687, 17.404], [3.865, 0.54, 15.123], [1.622, 2.073, 12.465], [4.918, 6.194, 18.183], [0.902, 4.627, 17.519], [-0.306, 5.214, 15.13], [2.033, 7.556, 19.329], [8.358, 2.209, 18.708], [2.428, 5.969, 16.744], [6.317, 7.52, 17.729], [4.156, 7.792, 14.891]]}, "run_times": ["melt and quench of 2 cells with the learned potential PET-MAD, 64 runs (164 atoms): 4,152 to 5,146 s each on 4 vCPUs (AMD EPYC).", "r²SCAN relaxation, 127 runs (164 atoms): 97 to 1,127 s each on 16 vCPUs (AMD EPYC, Intel Xeon).", "HSE06 single point, 4 runs (164 atoms): 407 to 981 s each on 16 vCPUs (AMD EPYC, Intel Xeon)."]}